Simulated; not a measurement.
{"material": "RuAl(110) on ScPO₄(100) (zircon structure)", "family": "metal films on ceramics with which they would react", "design": {"metal": "RuAl(110)", "substrate": "ScPO4(100)"}, "interface": "RuAl(110) on ScPO₄(100) (zircon structure)", "metal_structure": "caesium chloride", "model": "A clean film on a clean face, at 0 K. It is strained to a common cell with at least six of its atoms to a layer, and never to a smaller one or a multiple of that, even where the two lattices match, so it usually meets the face at many different sites. The work of adhesion is the work to part them, or twice the metal's surface energy if that is less. The contact angle follows from it by the Young–Dupré equation.", "method": "r²SCAN+rVV10 with PAW at 450 eV, in the DFT code. The learned potential PET-MAD searched for the face's reconstruction and the film's placing, and DFT relaxed the lowest that it found, with the ceramic's lower half held and the film's outer layers rigid. There is no dipole correction. Each material's crystal and surface energy, and an insulator's band edges, were calculated once beforehand, and aren't among this design's timed runs.", "check_against_measurements": {"summary": "This method failed its check. On 45 pairs that would react, changes in the work of adhesion were 1.3 J/m² from those of liquid drops, mostly read at second hand, where 0.45 was allowed and predicting none gives 0.94. Under half of the large changes had the right sign. The drops' works were divided by 0.78, for temperature. A real drop lies on the products of its reaction, while this film lies on the unreacted crystal. The angle was not scored, and the height and any barrier are unchecked.", "properties": {}}, "warnings": ["The film is perfectly ordered, and none of its elements is let gather at a face. Its contact angle is only formal."], "work_of_adhesion_J_per_m2": 0.65, "work_to_part_J_per_m2": 0.65, "work_to_part_before_sides_relax_J_per_m2": 0.85, "work_to_part_by_PET_MAD_J_per_m2": 0.43, "given_back_as_sides_relax_J_per_m2": {"film": 0.05, "ceramic": 0.15}, "contact_angle_degrees": 139, "metal_surface_energy_J_per_m2": 2.7, "ceramic_surface_energy_mean_of_both_faces_J_per_m2": 0.94, "first_layer_above_highest_ceramic_atom_angstrom": 2.15, "first_layer_to_nearest_ceramic_atom": {"Al–O": {"least_angstrom": 2.12, "mean_angstrom": 2.84, "film_atoms": 6, "film_atoms_near_the_least": 1, "near_means_within_angstrom": 0.35}, "Al–Sc": {"least_angstrom": 3.47, "mean_angstrom": 3.77, "film_atoms": 6, "film_atoms_near_the_least": 4, "near_means_within_angstrom": 0.35}, "Al–P": {"least_angstrom": 3.57, "mean_angstrom": 3.77, "film_atoms": 6, "film_atoms_near_the_least": 4, "near_means_within_angstrom": 0.35}, "Ru–O": {"least_angstrom": 2.18, "mean_angstrom": 2.78, "film_atoms": 6, "film_atoms_near_the_least": 3, "near_means_within_angstrom": 0.35}, "Ru–Sc": {"least_angstrom": 3.33, "mean_angstrom": 3.73, "film_atoms": 6, "film_atoms_near_the_least": 2, "near_means_within_angstrom": 0.35}, "Ru–P": {"least_angstrom": 3.32, "mean_angstrom": 3.73, "film_atoms": 6, "film_atoms_near_the_least": 3, "near_means_within_angstrom": 0.35}}, "in_the_top_angstrom_of_a_cell_of_the_bare_face": "2 O", "area_angstrom2": 76.0, "film_principal_strains": [0.0395, -0.0276], "angle_as_laid_between_film_shortest_in_plane_bond_and_face_shortest_repeat_degrees": 56.5, "k_mesh": [4, 2, 1], "electron_barrier_with_HSE06_edges_eV": 2.19, "ceramic_HSE06_gap_on_its_mesh_eV": 6.75, "barrier_range_over_the_middle_atoms_eV": 0.38, "barrier_definition": "The bulk's HSE06 conduction edge, lined up on the electrostatic potential at the slab's middle atoms, less the slab's r²SCAN+rVV10 Fermi level. The range is the span of those atoms' line-ups. That span is between single sites of a thin, relaxed slab, and isn't the mean's error. In 173 test designs the innermost atoms alone moved the mean by at most about 0.25 eV.", "bulk_HSE06_and_r2SCAN_edges_seconds_on_16_CPUs": 99, "crystals": ["ScPO₄ is indexed in I41/amd, with a = 6.565 Å, c = 5.790 Å, as DFT relaxed it. It started from the Crystallography Open Database's entry 9001949, which PET-MAD relaxed first.", "RuAl is indexed in Pm-3m, with a = 2.977 Å, as DFT relaxed it. It started from the Crystallography Open Database's entry 1527371, which PET-MAD relaxed first."], "structure_relaxed_by_PET_MAD": {"cell_angstrom": [[5.79, 0.0, 0.0], [0.0, 13.13, 0.0], [0.0, 0.0, 28.334]], "elements": ["O", "O", "O", "O", "Sc", "Sc", "Sc", "Sc", "P", "P", "O", "O", "P", "P", "O", "O", "O", "O", "O", "O", "O", "O", "O", "O", "O", "O", "O", "O", "Sc", "Sc", "Sc", "Sc", "P", "P", "P", "P", "O", "O", "O", "O", "O", "O", "O", "O", "O", "O", "O", "O", "O", "O", "O", "O", "Sc", "Sc", "Sc", "Sc", "P", "P", "P", "P", "O", "O", "O", "O", "O", "O", "O", "O", "O", "O", "O", "O", "Al", "Al", "Al", "Al", "Al", "Al", "Ru", "Ru", "Ru", "Ru", "Ru", "Ru", "Al", "Al", "Al", "Al", "Al", "Al", "Ru", "Ru", "Ru", "Ru", "Ru", "Ru", "Al", "Al", "Al", "Al", "Al", "Al", "Ru", "Ru", "Ru", "Ru", "Ru", "Ru", "Al", "Al", "Al", "Al", "Al", "Al", "Ru", "Ru", "Ru", "Ru", "Ru", "Ru"], "positions_angstrom": [[3.948, 0.001, 5.501], [3.948, 6.566, 5.501], [3.288, 3.282, 5.5], [3.288, 9.847, 5.5], [1.54, 3.284, 6.745], [1.54, 9.849, 6.745], [5.697, 0.0, 6.744], [5.697, 6.565, 6.744], [2.901, 0.0, 6.591], [2.901, 6.565, 6.591], [1.876, 5.397, 6.571], [1.876, 11.962, 6.571], [4.336, 3.283, 6.59], [4.336, 9.848, 6.59], [1.878, 1.169, 6.576], [1.878, 7.734, 6.576], [5.36, 2.115, 6.573], [5.36, 8.68, 6.573], [5.359, 4.452, 6.573], [5.359, 11.017, 6.573], [3.805, 13.128, 7.872], [3.805, 6.563, 7.872], [3.431, 3.284, 7.872], [3.431, 9.849, 7.872], [0.467, 13.129, 8.785], [0.467, 6.564, 8.785], [0.98, 3.283, 8.785], [0.98, 9.848, 8.785], [4.342, 0.0, 9.972], [4.342, 6.565, 9.972], [2.895, 3.282, 9.972], [2.895, 9.848, 9.972], [5.79, 3.282, 9.972], [5.79, 9.848, 9.972], [1.447, 0.0, 9.972], [1.447, 6.565, 9.972], [4.815, 4.47, 9.972], [4.815, 11.035, 9.972], [2.422, 5.378, 9.972], [2.422, 11.943, 9.972], [4.815, 2.095, 9.972], [4.815, 8.66, 9.972], [2.422, 1.187, 9.972], [2.422, 7.752, 9.972], [0.962, 3.283, 11.178], [0.978, 9.848, 11.172], [0.485, 0.007, 11.182], [0.486, 6.562, 11.183], [3.344, 3.284, 12.109], [3.405, 9.847, 12.091], [3.828, 13.15, 12.103], [3.828, 6.56, 12.099], [1.423, 3.288, 13.239], [1.522, 9.854, 13.269], [5.771, 13.144, 13.246], [5.772, 6.562, 13.247], [2.894, 13.157, 13.325], [2.896, 6.547, 13.321], [4.319, 3.287, 13.295], [4.41, 9.854, 13.259], [1.883, 1.197, 13.366], [1.925, 7.74, 13.371], [5.308, 2.112, 13.292], [5.387, 8.666, 13.268], [1.883, 5.378, 13.359], [1.92, 11.966, 13.364], [5.309, 4.462, 13.289], [5.387, 11.041, 13.254], [3.918, 13.183, 14.469], [3.927, 6.516, 14.458], [3.332, 3.288, 14.483], [3.445, 9.863, 14.441], [2.584, 12.068, 16.616], [2.581, 7.734, 16.618], [2.66, 16.468, 16.442], [5.541, 12.062, 16.586], [5.543, 7.742, 16.583], [5.617, 16.467, 16.563], [4.052, 14.24, 16.505], [4.0, 9.9, 16.496], [4.056, 5.575, 16.504], [1.184, 14.245, 16.503], [1.144, 9.901, 16.59], [1.186, 5.553, 16.507], [2.637, 14.286, 18.6], [2.633, 9.904, 18.635], [2.638, 5.522, 18.602], [5.526, 14.292, 18.587], [5.506, 9.904, 18.634], [5.528, 5.515, 18.591], [4.079, 12.084, 18.643], [4.079, 7.724, 18.647], [4.085, 16.472, 18.571], [1.175, 12.095, 18.672], [1.174, 7.713, 18.672], [1.21, 16.468, 18.635], [2.632, 12.092, 20.729], [2.632, 7.715, 20.729], [2.632, 16.468, 20.729], [5.527, 12.092, 20.729], [5.527, 7.715, 20.729], [5.527, 16.468, 20.729], [4.08, 14.28, 20.729], [4.08, 9.903, 20.729], [4.08, 5.527, 20.729], [1.185, 14.28, 20.729], [1.185, 9.903, 20.729], [1.185, 5.527, 20.729], [2.632, 14.28, 22.834], [2.632, 9.903, 22.834], [2.632, 5.527, 22.834], [5.527, 14.28, 22.834], [5.527, 9.903, 22.834], [5.527, 5.527, 22.834], [4.08, 12.092, 22.834], [4.08, 7.715, 22.834], [4.08, 16.468, 22.834], [1.185, 12.092, 22.834], [1.185, 7.715, 22.834], [1.185, 16.468, 22.834]]}, "structure_relaxed_by_DFT": {"cell_angstrom": [[5.79, 0.0, 0.0], [0.0, 13.13, 0.0], [0.0, 0.0, 28.334]], "elements": ["O", "O", "O", "O", "Sc", "Sc", "Sc", "Sc", "P", "P", "O", "O", "P", "P", "O", "O", "O", "O", "O", "O", "O", "O", "O", "O", "O", "O", "O", "O", "Sc", "Sc", "Sc", "Sc", "P", "P", "P", "P", "O", "O", "O", "O", "O", "O", "O", "O", "O", "O", "O", "O", "O", "O", "O", "O", "Sc", "Sc", "Sc", "Sc", "P", "P", "P", "P", "O", "O", "O", "O", "O", "O", "O", "O", "O", "O", "O", "O", "Al", "Al", "Al", "Al", "Al", "Al", "Ru", "Ru", "Ru", "Ru", "Ru", "Ru", "Al", "Al", "Al", "Al", "Al", "Al", "Ru", "Ru", "Ru", "Ru", "Ru", "Ru", "Al", "Al", "Al", "Al", "Al", "Al", "Ru", "Ru", "Ru", "Ru", "Ru", "Ru", "Al", "Al", "Al", "Al", "Al", "Al", "Ru", "Ru", "Ru", "Ru", "Ru", "Ru"], "positions_angstrom": [[3.948, 0.001, 5.501], [3.948, 6.566, 5.501], [3.288, 3.282, 5.5], [3.288, 9.847, 5.5], [1.54, 3.284, 6.745], [1.54, 9.849, 6.745], [5.697, 0.0, 6.744], [5.697, 6.565, 6.744], [2.901, 0.0, 6.591], [2.901, 6.565, 6.591], [1.876, 5.397, 6.571], [1.876, 11.962, 6.571], [4.336, 3.283, 6.59], [4.336, 9.848, 6.59], [1.878, 1.169, 6.576], [1.878, 7.734, 6.576], [5.36, 2.115, 6.573], [5.36, 8.68, 6.573], [5.359, 4.452, 6.573], [5.359, 11.017, 6.573], [3.805, 13.128, 7.872], [3.805, 6.563, 7.872], [3.431, 3.284, 7.872], [3.431, 9.849, 7.872], [0.467, 13.129, 8.785], [0.467, 6.564, 8.785], [0.98, 3.283, 8.785], [0.98, 9.848, 8.785], [4.342, 0.0, 9.972], [4.342, 6.565, 9.972], [2.895, 3.282, 9.972], [2.895, 9.848, 9.972], [5.79, 3.282, 9.972], [5.79, 9.848, 9.972], [1.447, 0.0, 9.972], [1.447, 6.565, 9.972], [4.815, 4.47, 9.972], [4.815, 11.035, 9.972], [2.422, 5.378, 9.972], [2.422, 11.943, 9.972], [4.815, 2.095, 9.972], [4.815, 8.66, 9.972], [2.422, 1.187, 9.972], [2.422, 7.752, 9.972], [0.976, 3.282, 11.157], [0.986, 9.847, 11.156], [0.472, 0.005, 11.162], [0.472, 6.562, 11.163], [3.356, 3.283, 12.058], [3.407, 9.846, 12.062], [3.838, 13.146, 12.061], [3.838, 6.554, 12.058], [1.432, 3.283, 13.217], [1.534, 9.85, 13.308], [5.755, 13.144, 13.252], [5.757, 6.554, 13.255], [2.89, 13.165, 13.276], [2.891, 6.534, 13.273], [4.313, 3.284, 13.263], [4.412, 9.85, 13.233], [1.87, 1.194, 13.287], [1.932, 7.733, 13.326], [5.309, 2.112, 13.259], [5.385, 8.659, 13.242], [1.872, 5.373, 13.281], [1.93, 11.966, 13.323], [5.311, 4.454, 13.259], [5.386, 11.04, 13.232], [3.911, 13.23, 14.418], [3.916, 6.466, 14.41], [3.294, 3.284, 14.42], [3.447, 9.857, 14.416], [2.591, 12.066, 16.659], [2.59, 7.73, 16.662], [2.681, 16.465, 16.451], [5.543, 12.038, 16.616], [5.542, 7.758, 16.612], [5.587, 16.469, 16.598], [4.066, 14.218, 16.518], [3.997, 9.896, 16.523], [4.064, 5.584, 16.516], [1.183, 14.252, 16.55], [1.152, 9.897, 16.615], [1.184, 5.548, 16.553], [2.643, 14.278, 18.649], [2.635, 9.9, 18.679], [2.643, 5.522, 18.651], [5.528, 14.29, 18.643], [5.504, 9.9, 18.67], [5.528, 5.509, 18.644], [4.082, 12.086, 18.672], [4.083, 7.713, 18.675], [4.081, 16.464, 18.604], [1.178, 12.092, 18.693], [1.177, 7.707, 18.693], [1.221, 16.464, 18.639], [2.633, 12.088, 20.748], [2.633, 7.712, 20.748], [2.633, 16.465, 20.748], [5.527, 12.088, 20.748], [5.527, 7.712, 20.748], [5.527, 16.465, 20.748], [4.08, 14.276, 20.748], [4.08, 9.9, 20.748], [4.08, 5.523, 20.748], [1.185, 14.276, 20.748], [1.185, 9.9, 20.748], [1.185, 5.523, 20.748], [2.633, 14.276, 22.853], [2.633, 9.9, 22.853], [2.633, 5.523, 22.853], [5.527, 14.276, 22.853], [5.527, 9.9, 22.853], [5.527, 5.523, 22.853], [4.08, 12.088, 22.853], [4.08, 7.712, 22.853], [4.08, 16.465, 22.853], [1.185, 12.088, 22.853], [1.185, 7.712, 22.853], [1.185, 16.465, 22.853]]}, "notes_on_the_results": {"warnings": ["By PET-MAD's energies of known phases, these two would react, by 0.36 eV an atom. This is their contact before any new phase has grown."]}, "run_times": ["search of a film's placings with PET-MAD (120 atoms): 141 s on 16 vCPUs (AMD EPYC).", "r²SCAN+rVV10 relaxation of a slab, 5 runs (48 to 120 atoms): 83 to 252 s each on 16 vCPUs (AMD EPYC, Intel Xeon).", "r²SCAN+rVV10 levels of a slab (120 atoms): 81 s on 16 vCPUs (Intel Xeon)."]}